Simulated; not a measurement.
{"formula": "Mn2Fe2IrPtAl2", "space_group": "P-4m2", "property": "Mössbauer parameters", "of": {"nucleus": "193Ir"}, "method": {"name": "r²SCAN", "program": "dft", "known_error": "These runs use the DFT code's usual PAW data, as the ground state did."}, "notes": ["The hyperfine field rests on the calculated magnetic order, leaves out its orbital and dipolar parts, which can be as large, and isn't given as a value. It has hardly been tested at this nucleus, and may be several times off.", "Spin–orbit coupling is left out, which can move the gradients at and beside Ir and Pt. In our tests it moved some heavy elements' by next to nothing, and Bi's in Bi₂Se₃ by over half.", "The gradients are those of the magnetic state, whose order, uneven filling of the orbitals or slight distortion can give a site a gradient or an asymmetry that the structure's symmetry forbids.", "Where the asymmetry is near 1, the signs and Vzz's axis say little.", "The remaining notes are on the crystal's structure and ground state.", "r²SCAN puts the magnetic metals Cr, Fe and Co too low in energy beside many of their compounds, so one that has been made can seem unstable, most of all where that element is among its competing phases.", "r²SCAN can give a metal moments that are too large, or that the real one lacks, and can choose the wrong order."], "caution": "The crystal's structure or ground state is in some doubt; see the notes after the results.", "values": {"sites": {"Ir": {"isomer_shift_mm_per_s": 0.54, "quadrupole_splitting_mm_per_s": 1.64, "Vzz_1e21_V_per_m2": 9.35, "asymmetry": 0.93, "Vzz_axis": "along c", "contact_hyperfine_field_T": null}}}, "structure": {"cell": {"a": 4.062, "c": 6.568}, "sites": [["Mn", "2g", 0, 0.5, 0.2461], ["Fe", "1a", 0, 0, 0], ["Fe", "1c", 0.5, 0.5, 0.5], ["Ir", "1b", 0.5, 0.5, 0], ["Pt", "1d", 0, 0, 0.5], ["Al", "2g", 0, 0.5, 0.7533]], "relaxed_in": "r²SCAN", "starting_structure": "a calculated one from the Open Quantum Materials Database"}, "ground_state": {"method": "r²SCAN", "program": "dft", "energy_above_hull_meV_per_atom": 108, "magnetic_order": "ferrimagnetic"}, "notes_on_the_results": {"notes": ["The parameters are for atoms at rest. Velocities are for the γ ray of 73 keV. The splitting has the sign of eQVzz, for the ground level's tabulated quadrupole moment Q of +751 mb (Stone, IAEA, INDC(NDS)-0833, 2021).", "At Ir the calculation gives a contact hyperfine field of size 50.1 T.", "By Löwdin's projections in the DFT code, Ir's d orbitals hold 8.19 electrons, and dxy + dx²−y² − (dxz + dyz)/2 − dz² is +0.02, with z along the axis of Vzz. These counts move charge from anions to cations, so they compare only between sites with like neighbours, and to about 0.03 electron. A positive imbalance makes Vzz more positive, but uneven p orbitals, which aren't counted, often outweigh it.", "The isomer shift is against Ir metal, from the density at the nucleus by a straight line that is fitted to the measured shifts of 7 sites. So few sites make the known error itself unsure, and five of them are complex ions, which we calculated in salts of our own choice.", "The remaining notes are on the crystal's structure and ground state.", "A non-collinear magnetic order, of which none was calculated, is likely to be lower.", "In its magnetic order, a distortion shifts atoms by up to 0.02 Å, which is averaged out in the structure that is given."]}, "run_times": {"this_property": ["r²SCAN single point with electric field gradients (8 atoms, 3,528 k-points, spin-polarised): 3.1 min on 16 vCPUs (Intel Xeon).", "r²SCAN single point with electric field gradients on a coarser k-mesh as a check (8 atoms, 1,694 k-points, spin-polarised): 3.7 min on 4 vCPUs (Intel Xeon).", "r²SCAN single point (8 atoms, 810 k-points, spin-polarised): 79 s on 16 vCPUs (Intel Xeon).", "Together these used 86 vCPU-minutes."]}}